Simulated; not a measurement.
{"formula": "Nb2Mn3Pt", "space_group": "R-3m", "property": "magnetic ground state among collinear orders", "method": {"name": "r²SCAN", "program": "dft", "known_error": "On metals of V to Ni other than oxides and halides in our tests, it told rightly whether a magnet has a net moment or is an antiferromagnet in 82 of 96, made strong magnets' net moments 14% too large on average, and gave moments to 13 of 22 that have no magnetic order. Its competing phases and elements may have used any of our builds. Put on one zero, their energies agreed within 0.13 meV per atom in nine of ten, but about one magnetic run in fifty ended in another state."}, "notes": ["The moments are spins alone, and a site's is that within a sphere whose radius is about 0.4 of its atom's shortest bond.", "The values with spin–orbit coupling rest on a further run, with no atom moved and the spins started along c. All the others leave it out.", "Plain r²SCAN's moments in the antiferromagnetic metals that we tested were about right where the measured ones are large, but 1 to 2 μB too high where those are about 2 μB or less. Plain r²SCAN also gives moments, small or large, to many metals that have no magnetic order.", "r²SCAN's large moments on Mn made several metals' volumes over 5% too large in our tests."], "caution": "Some of these results are doubtful; see the notes after them.", "structure": {"cell": {"a": 5.04, "c": 12.527}, "sites": [["Nb", "6c", 0, 0, 0.3763], ["Mn", "9d", 0.5, 0, 0.5], ["Pt", "3a", 0, 0, 0]], "relaxed_in": "r²SCAN", "starting_structure": "a calculated one from the Alexandria database"}, "values": {"magnetic_order": "antiferromagnetic", "kind_of_order_is_decided_in_this_method": true, "net_moment_μB_per_formula_unit": 0.0, "site_moments_μB": {"Nb": [0.09, -0.09], "Mn": [3.27, -3.27, 3.21, -3.21]}, "with_spin_orbit": {"sizes_of_spin_moments_μB": {"Mn": 3.22}}, "without_it_on_the_same_k_points": {"sizes_of_spin_moments_μB": {"Mn": 3.23}}, "list_of_orders": [{"order": "spins opposed in 2/3 of the Mn–Mn pairs at 2.56 Å, 1/3 at 4.38 Å and 2/3 at 4.44 Å", "energy_meV_per_magnetic_atom": -52}, {"order": "the ground state's order (spins opposed in 2/3 of the Mn–Mn pairs at 2.56 Å, 2/3 at 4.38 Å and 1/3 at 4.44 Å)", "energy_meV_per_magnetic_atom": -51}, {"order": "spins opposed in 2/3 of the Mn–Mn pairs at 2.56 Å, 1/3 at 4.38 Å and 1/3 at 4.44 Å", "energy_meV_per_magnetic_atom": -47}, {"order": "spins opposed in 2/3 of the Mn–Mn pairs at 2.56 Å, 2/3 at 4.38 Å and 2/3 at 4.44 Å", "energy_meV_per_magnetic_atom": -43}, {"order": "parallel spins on Mn with Nb opposed", "energy_meV_per_magnetic_atom": 0}]}, "ground_state": {"method": "r²SCAN", "program": "dft", "energy_above_hull_meV_per_atom": 63}, "notes_on_the_results": {"notes": ["By their coarse meshes of k-points, the list's energies can be several meV off.", "Spins are opposed in 2/3 of the Mn–Mn pairs at 2.52 Å.", "This is the lowest state found from nine collinear starts. The list's distances and energies, per Mn, are from rougher runs with fewer k-points, on the structure relaxed from parallel spins. With the two compared states relaxed and with the full k-points, this state lies 110 meV per Mn below the state whose large Mn spins are parallel. The order that is lowest in the list was relaxed too, and ended clearly higher. The list leaves out further states, from −24 up.", "By our own fit to the orders' energies, the Mn–Mn pairs at 2.56 Å favour opposed spins, yet this order has 1/3 of them parallel. So a non-collinear order, which this search leaves out, may be lower.", "In its magnetic order, a distortion strains the crystal by up to 0.5% and shifts atoms by up to 0.07 Å, which is averaged out in the structure that is given."]}}